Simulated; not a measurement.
{"formula": "Rb2CaV2O7", "space_group": "P2_1/c", "property": "relaxed structure and formation energy", "method": {"name": "r²SCAN", "program": "dft", "known_error": "On oxides and halides in our tests, it missed measured formation enthalpies by 0.07 eV per atom and volumes by 1% on average. Its competing phases and elements may have used any of our builds. Put on one zero, their energies agreed within 0.13 meV per atom in nine of ten, but about one magnetic run in fifty ended in another state."}, "notes": ["A learned potential took the relaxation's first steps, and DFT finished it. No distortion of lower symmetry was looked for, except any that an order of spins or orbitals brings, so the crystal may be unstable against one.", "The hull is built from a list of measured and predicted phases of these elements, in the same method. Most of those were relaxed by a learned potential and then loosely by DFT, which in a few left the potential's cell as it was.", "In our tests the cohesive energies of 22 transition metals missed by 0.4 eV per atom on average, and a compound carries its elements' errors in proportion.", "A label such as Rb1 counts that element's sites, in the structure's order.", "The formation energy is relative to bcc Rb, fcc Ca, bcc V and O₂ molecules.", "Our list of phases has no other structure of this formula, so none was compared.", "In a chromate or an alkali metal's vanadate, the gap in r²SCAN can be too wide, as four were by 15 to 23% in our tests."], "values": {"formation_energy_eV_per_atom": -2.74, "energy_above_hull_meV_per_atom": 0, "cohesive_energy_eV_per_atom": 5.47, "band_gap_eV": 3.91, "gap_is_direct": false, "least_direct_gap_eV": 3.92, "density_g_per_cm3": 3.4, "volume_Å3_per_atom": 17.27, "magnetic_order": "none", "dimensions_of_bonding": 3, "is_polar": false, "nearest_neighbours_Å": {"V–O": 1.67, "Ca–O": 2.32, "Rb–O": 2.95}, "neighbours": {"Rb1": "10 O at 2.95 to 3.26 Å", "Rb2": "11 O (8 at 2.95 to 3.12 and 3 at 3.54 to 3.71 Å) and 3 V (1 at 3.54, 1 at 3.59 and 1 at 3.60 Å) [1 more O at 4.04 Å]", "Ca": "6 O at 2.32 to 2.39 Å [CaO₆ octahedron, angles 86 to 97°]", "V1 and V2": "4 O at 1.67 to 1.82 Å [VO₄ tetrahedron, angles 105 to 113°]", "O1, O4 and O7": "1 V at 1.68 to 1.69 Å, 1 Ca at 2.33 to 2.39 Å and 3 Rb at 2.95 to 3.18 Å", "O2": "2 V at 1.81 and 1.82 Å (124° apart) and 3 Rb (1 at 3.02, 1 at 3.20 and 1 at 3.71 Å)", "O3": "1 V at 1.68 Å, 1 Ca at 2.36 Å and 4 Rb (3 at 3.04 to 3.26 and 1 at 3.69 Å)", "O5": "1 V at 1.68 Å, 1 Ca at 2.32 Å and 2 Rb at 2.95 and 3.18 Å", "O6": "1 V at 1.67 Å, 1 Ca at 2.33 Å and 3 Rb (1 at 3.02, 1 at 3.23 and 1 at 3.54 Å)"}, "shortest_distances_of_other_pairs_Å": {"V–V": 3.2, "Rb–V": 3.32, "Ca–V": 3.71, "Rb–Ca": 3.8, "Rb–Rb": 3.98}, "lowest_mixture_of_other_formulas": [{"formula": "Rb5V3O10", "space_group": "P4_12_12", "share_of_atoms": 0.562, "formation_energy_eV_per_atom": -2.49, "structure_is_from": "the Materials Project"}, {"formula": "Ca2V2O7", "space_group": "P-1", "share_of_atoms": 0.229, "formation_energy_eV_per_atom": -3.016, "structure_is_from": "the Materials Project"}, {"formula": "RbCa4V3O12", "space_group": "Cc", "share_of_atoms": 0.208, "formation_energy_eV_per_atom": -3.011, "structure_is_by_analogy": true}], "energy_above_that_mixture_meV_per_atom": -21}, "structure": {"cell": {"a": 10.319, "b": 5.981, "c": 14.979, "beta": 116.28}, "sites": [["Rb", "4e", -0.0049, 0.2201, 0.1256], ["Rb", "4e", 0.4726, 0.2338, 0.3278], ["Ca", "4e", 0.2719, 0.2389, 0.5232], ["V", "4e", 0.1607, 0.7324, 0.1404], ["V", "4e", 0.3294, 0.7291, 0.3784], ["O", "4e", 0.0182, 0.2059, 0.4322], ["O", "4e", 0.1799, 0.6865, 0.7619], ["O", "4e", 0.2281, 0.5591, 0.598], ["O", "4e", 0.2462, 0.0114, 0.6458], ["O", "4e", 0.2942, 0.03, 0.9061], ["O", "4e", 0.3302, 0.5857, 0.9625], ["O", "4e", 0.4839, 0.7328, 0.3653]], "relaxed_in": "r²SCAN", "before_relaxation": {"source": "a calculated one from the Materials Project", "space_group": "P2_1/c", "cell": {"a": 10.499, "b": 6.08, "c": 15.346, "beta": 116.39}, "sites": [["Rb", "4e", 0.0007, 0.225, 0.1302], ["Rb", "4e", 0.4734, 0.2348, 0.3307], ["Ca", "4e", 0.2701, 0.2396, 0.5217], ["V", "4e", 0.1621, 0.7343, 0.1391], ["V", "4e", 0.327, 0.7284, 0.3778], ["O", "4e", 0.0176, 0.208, 0.4327], ["O", "4e", 0.1815, 0.6871, 0.7601], ["O", "4e", 0.2298, 0.554, 0.5982], ["O", "4e", 0.2482, 0.0098, 0.6436], ["O", "4e", 0.2883, 0.0308, 0.9043], ["O", "4e", 0.3239, 0.5836, 0.9596], ["O", "4e", 0.4858, 0.7296, 0.3699]]}}, "notes_on_the_results": {"notes": ["Through its 6 O, Ca shares corners with 6 V. Through its 4 O, each V shares corners with 3 Ca and 1 V (V–O–V 124°). That count leaves out Rb.", "The relaxed crystal is itself among the listed phases, one from the Materials Project, and the Materials Project or the COD lists a sample in its space group.", "No moments survive from a start with parallel spins.", "The band gap is indirect, from Γ to the zone-boundary point k = (0, 0, 0.5). At their nearest, the two edges' k-points lie 0.23 Å⁻¹ apart. The least direct gap lies at Γ. Here k is in the reciprocal axes of the conventional cell."]}, "run_times": {"relaxation_and_ground_state": ["The learned potential PET-OMat, first guess at the structure, which DFT may not use (48 atoms): 20 s on 4 vCPUs (AMD EPYC).", "r²SCAN single point, 2 runs (48 atoms): 17 s (12 k-points, spin-polarised) and 26 s (48 k-points) on 16 vCPUs (AMD EPYC).", "r²SCAN relaxation (48 atoms, 12 k-points, 7 steps): 20 s on 16 vCPUs (AMD EPYC).", "r²SCAN single point with band energies, 2 runs (48 atoms, 12 k-points): 20 s (bands at 21 k-points) and 35 s (bands at 48 k-points) on 16 vCPUs (AMD EPYC).", "Together these used 33 vCPU-minutes."]}}